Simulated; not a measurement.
{"formula": "Rb3Tl2InCl6", "space_group": "C2/m", "property": "electric field gradients and quadrupole couplings", "method": {"name": "r²SCAN+rVV10", "program": "dft", "known_error": "In our tests on 74 crystals, 83 quadrupole couplings of various elements lay typically 10% from the measured ones, and within 25% four times in five, though small ones can be far off."}, "notes": ["The gradients are for atoms at rest. Vzz is the tensor's principal value of largest size. A coupling is the size of eQVzz/h, for the isotope's tabulated quadrupole moment Q (Stone, IAEA, INDC(NDS)-0833, 2021). A site's number counts its element's sites in the structure's order.", "Spin–orbit coupling is left out, which can move the gradients at and beside Tl and In. In our tests it moved some heavy elements' by next to nothing, and Bi's in Bi₂Se₃ by over half.", "We haven't compared a gradient at Tl with measurement, so the known error doesn't cover it.", "The remaining notes are on the crystal's structure and ground state.", "Without spin–orbit coupling, the gap in r²SCAN+rVV10 of a halide of Tl or Pb is typically about 10% too narrow.", "With spin–orbit coupling a gap in r²SCAN+rVV10 is usually too narrow, so it needn't be nearer the real one than the gap without."], "values": {"sites": {"Rb1": {"Vzz_1e21_V_per_m2": -0.55, "asymmetry": 0.46, "isotope": "87Rb", "quadrupole_coupling_size_MHz": 1.77, "highest_NQR_line_MHz": 0.917}, "Rb2": {"Vzz_1e21_V_per_m2": -0.58, "asymmetry": 0.24, "isotope": "87Rb", "quadrupole_coupling_size_MHz": 1.88, "highest_NQR_line_MHz": 0.949}, "Tl": {"Vzz_1e21_V_per_m2": 0.76, "asymmetry": 0.03}, "In": {"Vzz_1e21_V_per_m2": 0.28, "asymmetry": 0.07, "isotope": "115In", "quadrupole_coupling_size_MHz": 5.26, "highest_NQR_line_MHz": 0.876}, "Cl1": {"Vzz_1e21_V_per_m2": 0.181, "asymmetry": 0.28, "Vzz_axis": "along a", "isotope": "35Cl", "quadrupole_coupling_size_MHz": 0.359, "highest_NQR_line_MHz": 0.182}, "Cl2": {"Vzz_1e21_V_per_m2": 0.069, "asymmetry": 0.12, "Vzz_axis": "at 52° to its shortest bond (to Tl)", "isotope": "35Cl", "quadrupole_coupling_size_MHz": 0.137, "highest_NQR_line_MHz": 0.069}, "Cl3": {"Vzz_1e21_V_per_m2": -0.181, "asymmetry": 0.49, "Vzz_axis": "along its bonds to Rb and Tl", "isotope": "35Cl", "quadrupole_coupling_size_MHz": 0.358, "highest_NQR_line_MHz": 0.186}}}, "structure": {"cell": {"a": 19.867, "b": 4.569, "c": 9.11, "beta": 103.04}, "sites": [["Rb", "2a", 0, 0, 0], ["Rb", "4i", 0.3334, 0, 0.666], ["Tl", "4i", 0.3333, 0, 0.1662], ["In", "2c", 0, 0, 0.5], ["Cl", "4i", 0.1654, 0, 0.5861], ["Cl", "4i", 0.1675, 0, 0.0818], ["Cl", "4i", 0.499, 0, 0.2533]], "relaxed_in": "r²SCAN+rVV10", "starting_structure": "a calculated one from the Alexandria database"}, "ground_state": {"method": "r²SCAN+rVV10", "program": "dft", "energy_above_hull_meV_per_atom": 53, "magnetic_order": "none"}, "notes_on_the_results": {"notes": ["By Löwdin's projections, Cl1's p orbital along the axis of Vzz holds 1.87 electrons, and the two across it 1.87 each on average; Cl2's p orbital along the axis of Vzz holds 1.88 electrons, and the two across it 1.87 each on average; Cl3's p orbital along the axis of Vzz holds 1.87 electrons, and the two across it 1.87 each on average. These counts move charge from anions to cations, so they compare only between sites with like neighbours, and to about 0.03 electron. In our tests an imbalance of under 0.2 electron followed the gradient poorly."]}, "run_times": {"this_property": ["r²SCAN+rVV10 single point with electric field gradients (12 atoms, 96 k-points): 18 s on 16 vCPUs (Intel Xeon).", "r²SCAN+rVV10 single point (12 atoms, 96 k-points): 18 s on 16 vCPUs (Intel Xeon).", "Together these used 9.6 vCPU-minutes."]}}